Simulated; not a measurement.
{"formula": "C19H15ClN2O", "space_group": "P-1", "property": "electric field gradients and quadrupole couplings", "method": {"name": "r²SCAN+rVV10", "program": "dft", "known_error": "In our tests on 74 crystals, 83 quadrupole couplings of various elements lay typically 10% from the measured ones, and within 25% four times in five, though small ones can be far off."}, "notes": ["The gradients are for atoms at rest. Vzz is the tensor's principal value of largest size. A coupling is the size of eQVzz/h, for the isotope's tabulated quadrupole moment Q (Stone, IAEA, INDC(NDS)-0833, 2021). A site's number counts its element's sites in the structure's order.", "Our tests had no ²H, and no ¹⁴N in a molecule. Where water or a CH₃, NH₃ or NH₄ group turns, a measured coupling is an average, and can be far smaller.", "The remaining notes are on the crystal's structure and ground state.", "In a crystal of molecules, the gap in r²SCAN+rVV10 was typically 35 to 45% narrower than by G₀W₀ in our tests."], "caution": "Some of these results are doubtful; see the notes after them.", "structure": {"cell": {"a": 5.839, "b": 8.156, "c": 15.855, "alpha": 99.93, "beta": 92.48, "gamma": 99.91}, "sites": [["C", "2i", 0.007, 0.159, 0.3418], ["C", "2i", 0.0597, 0.7363, 0.591], ["C", "2i", 0.1256, 0.0105, 0.3338], ["C", "2i", 0.1828, 0.6245, 0.6268], ["C", "2i", 0.1811, 0.6686, 0.7133], ["C", "2i", 0.2154, 0.8759, 0.1975], ["C", "2i", 0.2388, 0.2131, 0.6741], ["C", "2i", 0.226, 0.7097, 0.0501], ["C", "2i", 0.2756, 0.1569, 0.5877], ["C", "2i", 0.3197, 0.0148, 0.2714], ["C", "2i", 0.3171, 0.1244, 0.9561], ["C", "2i", 0.3312, 0.8346, 0.1198], ["C", "2i", 0.3468, 0.6675, 0.9787], ["C", "2i", 0.3529, 0.6534, 0.3966], ["C", "2i", 0.4115, 0.336, 0.7249], ["C", "2i", 0.3882, 0.5991, 0.3108], ["C", "2i", 0.4248, 0.2493, 0.0235], ["C", "2i", 0.44, 0.0827, 0.8852], ["C", "2i", 0.4776, 0.2239, 0.5531], ["H", "2i", 0.0233, 0.7389, 0.5241], ["H", "2i", 0.0484, 0.6458, 0.0527], ["H", "2i", 0.1474, 0.0597, 0.5479], ["H", "2i", 0.1395, 0.0607, 0.9586], ["H", "2i", 0.1894, -0.0028, 0.3976], ["H", "2i", 0.2628, 0.525, 0.593], ["H", "2i", 0.2501, 0.6225, 0.7669], ["H", "2i", 0.1956, 0.5996, 0.423], ["H", "2i", 0.2656, 0.5705, 0.9252], ["H", "2i", 0.2548, 0.506, 0.2707], ["H", "2i", 0.3623, 0.1375, 0.2519], ["H", "2i", 0.3876, 0.3761, 0.7921], ["H", "2i", 0.3538, -0.0137, 0.8325], ["H", "2i", 0.4794, 0.9875, 0.3001], ["H", "2i", 0.5025, 0.1798, 0.486], ["O", "2i", 0.0664, 0.8006, 0.7336], ["N", "2i", 0.0181, 0.7903, 0.2125], ["N", "2i", 0.037, 0.1466, 0.7075], ["Cl", "2i", 0.2713, 0.3006, 0.1129]], "relaxed_in": "r²SCAN+rVV10", "starting_structure": "a measured one from the Crystallography Open Database"}, "values": {"sites": {"C1": {"Vzz_1e21_V_per_m2": 3.28, "asymmetry": 0.77}, "C2": {"Vzz_1e21_V_per_m2": 1.7, "asymmetry": 0.28}, "C3": {"Vzz_1e21_V_per_m2": 2.76, "asymmetry": 0.39}, "C4": {"Vzz_1e21_V_per_m2": 1.81, "asymmetry": 0.44}, "C5": {"Vzz_1e21_V_per_m2": 3.28, "asymmetry": 0.99}, "C6": {"Vzz_1e21_V_per_m2": 1.66, "asymmetry": 0.73}, "C7": {"Vzz_1e21_V_per_m2": -2.82, "asymmetry": 0.24}, "C8": {"Vzz_1e21_V_per_m2": 2.84, "asymmetry": 0.05}, "C9": {"Vzz_1e21_V_per_m2": 1.61, "asymmetry": 0.52}, "C10": {"Vzz_1e21_V_per_m2": 1.32, "asymmetry": 0.54}, "C11": {"Vzz_1e21_V_per_m2": 2.52, "asymmetry": 0.26}, "C12": {"Vzz_1e21_V_per_m2": 2.35, "asymmetry": 0.44}, "C13": {"Vzz_1e21_V_per_m2": 2.38, "asymmetry": 0.3}, "C14": {"Vzz_1e21_V_per_m2": 2.34, "asymmetry": 0.11}, "C15": {"Vzz_1e21_V_per_m2": 2.01, "asymmetry": 0.46}, "C16": {"Vzz_1e21_V_per_m2": 3.21, "asymmetry": 0.1}, "C17": {"Vzz_1e21_V_per_m2": -3.55, "asymmetry": 0.78}, "C18": {"Vzz_1e21_V_per_m2": 2.89, "asymmetry": 0.05}, "C19": {"Vzz_1e21_V_per_m2": 3.0, "asymmetry": 0.19}, "H1": {"Vzz_1e21_V_per_m2": 2.98, "asymmetry": 0.07, "isotope": "2H", "quadrupole_coupling_size_MHz": 0.206, "highest_NQR_line_MHz": 0.158}, "H2": {"Vzz_1e21_V_per_m2": 2.9, "asymmetry": 0.05, "isotope": "2H", "quadrupole_coupling_size_MHz": 0.2, "highest_NQR_line_MHz": 0.153}, "H3": {"Vzz_1e21_V_per_m2": 2.99, "asymmetry": 0.1, "isotope": "2H", "quadrupole_coupling_size_MHz": 0.207, "highest_NQR_line_MHz": 0.16}, "H4": {"Vzz_1e21_V_per_m2": 2.91, "asymmetry": 0.07, "isotope": "2H", "quadrupole_coupling_size_MHz": 0.201, "highest_NQR_line_MHz": 0.154}, "H5": {"Vzz_1e21_V_per_m2": 2.7, "asymmetry": 0.02, "isotope": "2H", "quadrupole_coupling_size_MHz": 0.186, "highest_NQR_line_MHz": 0.141}, "H6": {"Vzz_1e21_V_per_m2": 2.95, "asymmetry": 0.06, "isotope": "2H", "quadrupole_coupling_size_MHz": 0.204, "highest_NQR_line_MHz": 0.156}, "H7": {"Vzz_1e21_V_per_m2": 2.99, "asymmetry": 0.11, "isotope": "2H", "quadrupole_coupling_size_MHz": 0.206, "highest_NQR_line_MHz": 0.16}, "H8": {"Vzz_1e21_V_per_m2": 2.96, "asymmetry": 0.07, "isotope": "2H", "quadrupole_coupling_size_MHz": 0.204, "highest_NQR_line_MHz": 0.157}, "H9": {"Vzz_1e21_V_per_m2": 2.88, "asymmetry": 0.07, "isotope": "2H", "quadrupole_coupling_size_MHz": 0.199, "highest_NQR_line_MHz": 0.153}, "H10": {"Vzz_1e21_V_per_m2": 2.9, "asymmetry": 0.05, "isotope": "2H", "quadrupole_coupling_size_MHz": 0.201, "highest_NQR_line_MHz": 0.153}, "H11": {"Vzz_1e21_V_per_m2": 2.74, "asymmetry": 0.05, "isotope": "2H", "quadrupole_coupling_size_MHz": 0.189, "highest_NQR_line_MHz": 0.144}, "H12": {"Vzz_1e21_V_per_m2": 2.91, "asymmetry": 0.05, "isotope": "2H", "quadrupole_coupling_size_MHz": 0.201, "highest_NQR_line_MHz": 0.153}, "H13": {"Vzz_1e21_V_per_m2": 2.87, "asymmetry": 0.07, "isotope": "2H", "quadrupole_coupling_size_MHz": 0.198, "highest_NQR_line_MHz": 0.152}, "H14": {"Vzz_1e21_V_per_m2": 2.71, "asymmetry": 0.04, "isotope": "2H", "quadrupole_coupling_size_MHz": 0.187, "highest_NQR_line_MHz": 0.142}, "H15": {"Vzz_1e21_V_per_m2": 2.86, "asymmetry": 0.07, "isotope": "2H", "quadrupole_coupling_size_MHz": 0.198, "highest_NQR_line_MHz": 0.152}, "O": {"Vzz_1e21_V_per_m2": 13.3, "asymmetry": 0.07, "isotope": "17O", "quadrupole_coupling_size_MHz": 8.26, "highest_NQR_line_MHz": 2.48}, "N1": {"Vzz_1e21_V_per_m2": -10.2, "asymmetry": 0.4, "isotope": "14N", "quadrupole_coupling_size_MHz": 5.06, "highest_NQR_line_MHz": 4.3}, "N2": {"Vzz_1e21_V_per_m2": -11.2, "asymmetry": 0.34, "isotope": "14N", "quadrupole_coupling_size_MHz": 5.52, "highest_NQR_line_MHz": 4.61}, "Cl": {"Vzz_1e21_V_per_m2": 34.2, "asymmetry": 0.12, "Vzz_axis": "towards a neighbouring C", "isotope": "35Cl", "quadrupole_coupling_size_MHz": 67.6, "highest_NQR_line_MHz": 33.9}}}, "ground_state": {"method": "r²SCAN+rVV10", "program": "dft", "energy_above_hull_meV_per_atom": 274, "magnetic_order": "none"}, "notes_on_the_results": {"notes": ["By Löwdin's projections, Cl's p orbital along the axis of Vzz holds 1.28 electrons, and the two across it 1.94 each on average. These counts move charge from anions to cations, so they compare only between sites with like neighbours, and to about 0.03 electron. In our tests such counts followed large changes of a gradient, but not always those of about 10%.", "Where the asymmetry is near 1, Vzz's sign and axis say little.", "The remaining notes are on the crystal's structure and ground state.", "Its volume ends 8% smaller than in the measured structure from which it began. The calculation leaves out thermal and zero-point expansion."]}, "run_times": {"this_property": ["r²SCAN+rVV10 single point with electric field gradients (76 atoms, 64 k-points): 40 s on 16 vCPUs (Intel Xeon).", "r²SCAN+rVV10 single point (76 atoms, 64 k-points): 66 s on 16 vCPUs (Intel Xeon).", "Together these used 28 vCPU-minutes."]}}